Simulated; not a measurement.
{"formula": "Ba2CuO3", "space_group": "Immm", "property": "barrier to an ion's migration", "of": {"ion": "O", "charge": -2, "mechanism": "vacancy", "path": "the easiest"}, "method": {"name": "r²SCAN in a supercell, on paths from nudged elastic bands in the learned potential PET-OMat", "program": "The DFT code, with UPET 0.3.1 and ASE 3.30 for the paths", "known_error": "For doubly charged ions in magnets we have compared only two barriers with measurements, and r²SCAN+U was within the measured range for Co in CoO, and 0.4 eV above it for Ni in NiO, where half of that came from a saddle that ended in a higher electronic state."}, "notes": ["Those differ slightly, which adds to the error of any difference between the runs, and can by itself fail a check.", "The barrier is the least energy, above the lowest form of one isolated vacancy, at which the hops that were found join into an endless path. The energy to make the vacancy, its binding to other defects, and zero-point motion are left out.", "The supercell has 96 atoms and repeats every 11.2 Å, with the crystal's lattice held. The vacancy is made by removing O²⁻, against a uniform background charge, so no polaron goes with it.", "The potential's own values and the size corrections come from structures that the learned potential PET-OMat relaxed and DFT didn't. The potential was trained on PBE, and has no notion of charge.", "Each energy has its own size correction, for the strain between the defect and its periodic copies, which the potential finds in a cell of 288 atoms.", "An element's sites are numbered in the order in which the structure lists them.", "Fixed settings of the search for hops, unless a run says otherwise: BFGS relaxes the defect's forms to 0.015 eV/Å or for 150 steps, whichever comes first. A band starts with 5 to 9 images between its ends, and has springs of 1 eV/Å² and the improved tangent. FIRE moves it to 0.3 eV/Å or for 25 steps, and then, with its top image climbing and looser limits for the others, to 0.04 eV/Å or for 80 steps. A band that passes a resting place is split there. A top image that hasn't settled is then moved on its own, by BFGS. A hop is given up if its ends relax to other places, if over 0.12 eV/Å is left on its top image, or if an atom jumps over 2.2 Å between images. In a larger cell BFGS relaxes each form and saddle to 0.01 eV/Å or for 110 steps, with a saddle kept from moving along its band. Any band still running 120 minutes into the search is stopped, and so is any relaxation at 180 minutes.", "Fixed settings of DFT's correction of a hop: it takes up to 10 quasi-Newton steps, which start from the potential's force constants and move no atom over 0.2 Å. They end once the next is predicted to change the energy by under 0.02 eV, or 0.06 after the last that is allowed, and that change is added. A saddle whose first forces reach 0.15 eV/Å (rms) is also tested by a step off it, if any step is left.", "The remaining notes are on the crystal's structure and ground state.", "r²SCAN can choose the wrong magnetic order, or give one to a crystal that really has none."], "caution": "Some of these results are doubtful; see the notes after them.", "values": {"barrier_eV": 1.12, "path_crosses_the_crystal": "along b", "hops_calculated_in_DFT": [{"between": "O1 and O2", "length_Å": 2.81, "direction": "in the bc plane", "saddle_above_the_lowest_form_eV": 1.12}, {"between": "O1 and O1", "length_Å": 3.8, "direction": "along a", "saddle_above_the_lowest_form_eV": 1.47}], "energy_above_the_lowest_form_eV": {"O1": 0.0, "O2": 1.11}, "neighbours_of_the_moving_ion": {"at_the_limiting_saddle": "1 Cu at 1.77 Å and 2 Ba at 2.54 Å", "nearest_other_atom_there": "O at 3.12 Å", "nearest_Cu_there_had_they_not_moved": "1.42 Å", "nearest_Cu_when_it_is_on_its_lattice_site": "1 at 1.92 Å"}, "size_correction_in_the_barrier_eV": -0.02, "by_the_learned_potential_alone": {"barrier_eV": 1.31, "energies_along_the_limiting_hop_without_size_correction_eV": [0.0, 0.19, 0.65, 1.13, 1.33, 1.25, 1.22], "limiting_hop_bows_by_Å": 0.0}}, "structure": {"cell": {"a": 3.802, "b": 4.105, "c": 13.091}, "sites": [["Ba", "4i", 0, 0, 0.3544], ["Cu", "2a", 0, 0, 0], ["O", "2d", 0.5, 0, 0.5], ["O", "4i", 0, 0, 0.1469]], "relaxed_in": "r²SCAN", "starting_structure": "a calculated one from the Materials Project"}, "ground_state": {"method": "r²SCAN", "program": "dft", "energy_above_hull_meV_per_atom": 0, "magnetic_order": "antiferromagnetic"}, "notes_on_the_results": {"notes": ["As the potential relaxes it, without DFT, the vacancy is lowest at O1. It is 1.19 eV higher at O2.", "The supercell's net moment is 0.0 μB with the vacancy at rest, and 0.0 at the saddle. Each was started from one pattern of spins, and other states of the spins or orbitals, which weren't searched, could shift the barrier.", "On the potential's vacancy and saddle, r²SCAN found forces of 0.27 eV/Å (rms). Relaxing them in r²SCAN moved atoms by up to 0.11 Å. That took 2 steps for the vacancy and 4 steps for the saddle.", "By the potential alone, on structures that it relaxed and with its size corrections, joining hops into one network in the ab plane takes 0.13 eV more than its own easiest path.", "Joining hops into one network in all three directions takes 2.63 eV, by a calculation that rests partly on structures which only the potential relaxed.", "To the potential this lattice is squeezed, with a mean pressure of 3.0 GPa, which can shift its own values. PET-OMat takes no spins as input, and learned mostly from parallel ones.", "In the supercell the potential has 1.33 eV for the saddle that limits its own easiest path, and on the same structures, with no atom moved, a second potential, MACE-MPA-0, has 1.34 eV.", "The search follows a limited number of forms and hops, and can miss a lower path. Of 12 candidate hops, 9 were followed to a saddle, and 1 of those proved to be several hops in a row.", "The remaining notes are on the crystal's structure and ground state.", "Without a U, the gap in r²SCAN of a compound with moments on an open d shell can be several times too narrow."]}, "run_times": {"this_property": ["The learned potential PET-OMat, relaxations and nudged elastic bands for a vacancy's hops (95 atoms, at least 9 paths, minima and saddles relaxed again with 287 atoms): 21 min on 16 vCPUs (AMD EPYC).", "The learned potential PET-OMat, finite-difference Hessian to precondition DFT's steps, 4 runs (95 atoms): 96 s to 1.7 min each on 4 vCPUs (AMD EPYC), summing to 6.5 min.", "r²SCAN single point, 17 runs (95 atoms, 1 k-point, spin-polarised, charged cell): 30 to 53 s each on 16 vCPUs (AMD EPYC), summing to 10 min.", "r²SCAN single point (95 atoms, 1 k-point, spin-polarised, charged cell): 11 min on 16 vCPUs (AMD EPYC).", "Together these used 12 vCPU-hours."]}}